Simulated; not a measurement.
{"formula": "PbMg(SO4)2", "space_group": "C2/m", "property": "orbital make-up of the electronic states", "method": {"name": "r²SCAN, with Löwdin's projections of the states", "program": "our DFT code", "known_error": "In our tests on 61 crystals, our DFT code and VASP agreed within 0.05 eV on a centre and 1 point on a share nine times in ten, but another choice of orbitals often changes a share by 10 to 60% of itself, and typically moves a centre by 0.1 eV, or by 0.3 for an early metal's d and 0.7 for a metal's p."}, "notes": ["Our DFT code projects the states on free atoms' orbitals, made orthogonal by Löwdin's method, and our own script averages over energy, so counts and shares are approximate.", "A shell's centre is the mean energy of the middle 80% of its filled states, over all its element's atoms, and its marks are the means around their 10% and 90% points. Its count includes its share of the bonds, so a formally empty shell has one too.", "What a shell has below the lowest energy that is counted, as in the 2s bands of N, O and F, is left out, so its count can be short.", "Energies are from the valence-band top, and states are counted down to −12 eV, or −17 for Pb 6s. A shell may have gaps between its marks, so its centre is a mean and needn't be a level. Weight in a distant band can pull a mark far out, and the centre too.", "The shares of the highest filled and the lowest empty state are means over any states that are degenerate with them. Those within 0.3 eV can differ, since a flatter band nearby can outweigh that state.", "The rest of the states lies in shells that aren't named, such as most elements' outer s, or in no orbital, as between the atoms. Most metals' empty p shells aren't projected on, so their neighbours' counts and shares take in part of that weight.", "These states are calculated without spin–orbit coupling, which would split Pb 6p.", "The remaining notes are on the crystal's structure and ground state.", "The gap in r²SCAN is typically 20 to 30% too narrow, by our tests.", "With spin–orbit coupling a gap in r²SCAN is usually too narrow, so it needn't be nearer the real one than the gap without."], "values": {"filled_shells": {"Pb 6s": {"electrons_per_atom": 2.0, "centre_eV": -4.91, "lower_mark_eV": -7.6, "upper_mark_eV": -0.9}, "Pb 6p": {"electrons_per_atom": 0.7, "centre_eV": -3.99, "lower_mark_eV": -8.1, "upper_mark_eV": -1.6}, "S 3p": {"electrons_per_atom": 1.2, "centre_eV": -6.11, "lower_mark_eV": -6.9, "upper_mark_eV": -3.7}, "O 2p": {"electrons_per_atom": 4.9, "centre_eV": -2.83, "lower_mark_eV": -6.9, "upper_mark_eV": -0.4}}, "shares_within_0.3_eV_of_the_valence_band_top_percent": {"O 2p": 93, "Pb 6s": 5, "the rest": 1}, "shares_within_0.3_eV_of_the_conduction_band_bottom_percent": {"Pb 6p": 80, "O 2p": 7, "S 3p": 1, "the rest": 11}, "shares_of_the_highest_filled_state_percent": {"O 2p": 99, "the rest": 1}, "shares_of_the_lowest_empty_state_percent": {"Pb 6p": 80, "O 2p": 7, "S 3p": 1, "the rest": 12}}, "structure": {"cell": {"a": 8.229, "b": 5.221, "c": 7.442, "beta": 93.37}, "sites": [["Pb", "2a", 0, 0, 0], ["Mg", "2c", 0, 0, 0.5], ["S", "4i", 0.3654, 0, 0.7209], ["O", "4i", 0.2363, 0, 0.5795], ["O", "4i", 0.3056, 0, 0.9049], ["O", "8j", 0.031, 0.2679, 0.2965]], "relaxed_in": "r²SCAN", "starting_structure": "a calculated one, made by putting other elements into a structure from the Materials Project or the Crystallography Open Database and relaxing it with the learned potential PET-OMat"}, "ground_state": {"method": "r²SCAN", "program": "our DFT code", "energy_above_hull_meV_per_atom": 0, "magnetic_order": "none"}, "run_times": {"this_property": ["Our DFT code, r²SCAN single point with density of states (12 atoms, 144 k-points, 1,352-point k-mesh for the density of states): 43 s on 16 vCPUs (Intel Xeon)."]}}